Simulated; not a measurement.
{"material": "amorphous TaYO₄ on GaN", "family": "amorphous insulators on GaN and silicon carbide", "design": {"channel": "GaN", "host": "Y", "guest": "Ta", "share": 0.5, "nitrogen": 0}, "what": "one periodic stack of amorphous TaYO₄ and GaN(0001), with two interfaces", "formula": "Ga120Ta17Y17H18N120O77", "method": "Quenched from the melt with the learned potential PET-MAD, and partly relaxed in r²SCAN with the channel's inner planes held. The barriers use this stack's line-up, HSE06 edges for the channel, and dielectric-dependent PBE0 edges for the vibrating glass. The channel is two mirrored halves, whose backs are capped with hydrogen and face each other across a gap.", "check_against_measurements": {"summary": "Barriers for holes were compared with 18 photoemission values from three groups, mostly of simple oxides on GaN. A change of insulator within one group's values was 0.63 eV off, against 1.03 eV for predicting no change, but among the metal oxides alone it was hardly better than predicting no change. Barriers for electrons failed the same check (1.6 eV off, no better than no change), and oxynitrides, the interface's own dipole and the other properties are unchecked.", "properties": {"barrier for holes": {"bar": "missed, with an error in a change of 0.63 eV, where 0.5 was allowed and predicting no change gives 1.03", "least_change_taken_as_resolved": "0.65 eV"}}, "failed": {"barrier for electrons": "an error in a change of 1.63 eV, against a bar of 0.50 and 1.60 for predicting no change"}}, "known_limit": "Against 12 measured cases on GaN and SiC, ten of this method's conduction edges were within about 0.8 eV, as often high as low. MgO's was about 3 eV too low, and that of an oxide of Al and Ti 1.5 eV too high. So a change in the barrier for electrons between insulators was no better than predicting none.", "caveats": ["By our own rule, a cell is partly crystallised if its cations' strongest Bragg peak is over half a perfect crystal's. Glassy ones have 0.15 to 0.4 of it, and some lie between.", "The hybrid's gaps of these glasses can miss those of real films by about 2 eV either way. Silica's is 9.9 eV against a measured 8.9 (Afanas'ev and Stesmans, 2000), and MgO's barriers on GaN are 2.3 eV for holes and 0.1 for electrons, against a measured 1.2 and 2.8 (Supardan and colleagues, 2019)."], "against_photoemission": "This very pair wasn't compared. In the check's Ta₂O₅ on GaN, the insulator's conduction edge over the channel's valence edge is 0.78 eV above one group's measured value, and the barrier for holes is 0.44 eV above one group's measured value. This design may miss by another amount.", "quench_ps": 13.8, "partly_crystallised": false, "strongest_bragg_peak_of_the_cations": 0.282, "barriers_ev": {"electrons": 1.314, "holes": 1.467}, "r2scan_gap_at_one_k_point_ev": 2.419, "largest_force_left_ev_angstrom": 0.08, "structure_from_learned_potential": {"lattice_angstrom": [[9.567, 5.524, 0.0], [-9.567, 5.524, 0.0], [0.0, 0.0, 45.418]], "sites_fractional": [["Ga", 0.9956, 0.5031, 0.6168], ["Ga", 0.166, 0.8345, 0.6221], ["Ga", 0.9982, 0.0003, 0.6162], ["Ga", 0.1642, 0.3315, 0.619], ["Ga", 0.3286, 0.6667, 0.6179], ["Ga", 0.3321, 0.17, 0.6187], ["Ga", 0.5005, 0.5025, 0.6185], ["Ga", 0.6674, 0.836, 0.6163], ["Ga", 0.5037, 0.0059, 0.618], ["Ga", 0.6646, 0.3344, 0.6153], ["Ga", 0.8303, 0.6672, 0.6172], ["Ga", 0.8345, 0.172, 0.6165], ["N", 0.164, 0.6709, 0.6041], ["N", 0.332, 0.0014, 0.6058], ["N", 0.1653, 0.1667, 0.6038], ["N", 0.3315, 0.4993, 0.6047], ["N", 0.4984, 0.8348, 0.6041], ["N", 0.4966, 0.3344, 0.603], ["N", 0.665, 0.668, 0.6032], ["N", 0.8334, 0.0039, 0.603], ["N", 0.667, 0.1692, 0.6021], ["N", 0.8296, 0.5021, 0.6026], ["N", 0.0009, 0.8336, 0.6044], ["N", 0.0027, 0.3389, 0.6036], ["Ga", 0.1665, 0.6681, 0.5612], ["Ga", 0.3326, 0.9997, 0.5618], ["Ga", 0.167, 0.1672, 0.5608], ["Ga", 0.3332, 0.4997, 0.5613], ["Ga", 0.4996, 0.8335, 0.5609], ["Ga", 0.4991, 0.3334, 0.5605], ["Ga", 0.6663, 0.6662, 0.5605], ["Ga", 0.8333, 0.0006, 0.5602], ["Ga", 0.6665, 0.1666, 0.56], ["Ga", 0.833, 0.5004, 0.5601], ["Ga", 0.0011, 0.833, 0.5612], ["Ga", 0.0009, 0.3344, 0.5607], ["N", 0.0, 0.5, 0.5465], ["N", 0.1667, 0.8333, 0.5465], ["N", 0.0, 0.0, 0.5465], ["N", 0.1667, 0.3333, 0.5465], ["N", 0.3333, 0.6667, 0.5465], ["N", 0.3333, 0.1667, 0.5465], ["N", 0.5, 0.5, 0.5465], ["N", 0.6667, 0.8333, 0.5465], ["N", 0.5, 0.0, 0.5465], ["N", 0.6667, 0.3333, 0.5465], ["N", 0.8333, 0.6667, 0.5465], ["N", 0.8333, 0.1667, 0.5465], ["Ga", 0.0, 0.5, 0.5034], ["Ga", 0.1667, 0.8333, 0.5034], ["Ga", 0.0, 0.0, 0.5034], ["Ga", 0.1667, 0.3333, 0.5034], ["Ga", 0.3333, 0.6667, 0.5034], ["Ga", 0.3333, 0.1667, 0.5034], ["Ga", 0.5, 0.5, 0.5034], ["Ga", 0.6667, 0.8333, 0.5034], ["Ga", 0.5, 0.0, 0.5034], ["Ga", 0.6667, 0.3333, 0.5034], ["Ga", 0.8333, 0.6667, 0.5034], ["Ga", 0.8333, 0.1667, 0.5034], ["N", 0.1667, 0.6667, 0.4893], ["N", 0.3333, 1.0, 0.4893], ["N", 0.1667, 0.1667, 0.4893], ["N", 0.3333, 0.5, 0.4893], ["N", 0.5, 0.8333, 0.4893], ["N", 0.5, 0.3333, 0.4893], ["N", 0.6667, 0.6667, 0.4893], ["N", 0.8333, 1.0, 0.4893], ["N", 0.6667, 0.1667, 0.4893], ["N", 0.8333, 0.5, 0.4893], ["N", 0.0, 0.8333, 0.4893], ["N", 1.0, 0.3333, 0.4893], ["Ga", 0.1667, 0.6667, 0.4462], ["Ga", 0.3333, 1.0, 0.4462], ["Ga", 0.1667, 0.1667, 0.4462], ["Ga", 0.3333, 0.5, 0.4462], ["Ga", 0.5, 0.8333, 0.4462], ["Ga", 0.5, 0.3333, 0.4462], ["Ga", 0.6667, 0.6667, 0.4462], ["Ga", 0.8333, 1.0, 0.4462], ["Ga", 0.6667, 0.1667, 0.4462], ["Ga", 0.8333, 0.5, 0.4462], ["Ga", 0.0, 0.8333, 0.4462], ["Ga", 1.0, 0.3333, 0.4462], ["N", 0.0, 0.5, 0.4321], ["N", 0.1667, 0.8333, 0.4321], ["N", 0.0, 0.0, 0.4321], ["N", 0.1667, 0.3333, 0.4321], ["N", 0.3333, 0.6667, 0.4321], ["N", 0.3333, 0.1667, 0.4321], ["N", 0.5, 0.5, 0.4321], ["N", 0.6667, 0.8333, 0.4321], ["N", 0.5, 0.0, 0.4321], ["N", 0.6667, 0.3333, 0.4321], ["N", 0.8333, 0.6667, 0.4321], ["N", 0.8333, 0.1667, 0.4321], ["Ga", 0.0, 0.5, 0.389], ["Ga", 0.1667, 0.8333, 0.389], ["Ga", 0.0, 0.0, 0.389], ["Ga", 0.1667, 0.3333, 0.389], ["Ga", 0.3333, 0.6667, 0.389], ["Ga", 0.3333, 0.1667, 0.389], ["Ga", 0.5, 0.5, 0.389], ["Ga", 0.6667, 0.8333, 0.389], ["Ga", 0.5, 0.0, 0.389], ["Ga", 0.6667, 0.3333, 0.389], ["Ga", 0.8333, 0.6667, 0.389], ["Ga", 0.8333, 0.1667, 0.389], ["N", 0.1667, 0.6667, 0.3749], ["N", 0.3333, 1.0, 0.3749], ["N", 0.1667, 0.1667, 0.3749], ["N", 0.3333, 0.5, 0.3749], ["N", 0.5, 0.8333, 0.3749], ["N", 0.5, 0.3333, 0.3749], ["N", 0.6667, 0.6667, 0.3749], ["N", 0.8333, 1.0, 0.3749], ["N", 0.6667, 0.1667, 0.3749], ["N", 0.8333, 0.5, 0.3749], ["N", 0.0, 0.8333, 0.3749], ["N", 1.0, 0.3333, 0.3749], ["H", 0.3333, 1.0, 0.3525], ["H", 0.1667, 0.1667, 0.3525], ["H", 0.3333, 0.5, 0.3525], ["H", 0.5, 0.8333, 0.3525], ["H", 0.6667, 0.6667, 0.3525], ["H", 0.6667, 0.1667, 0.3525], ["H", 0.8333, 0.5, 0.3525], ["H", 0.0, 0.8333, 0.3525], ["H", 1.0, 0.3333, 0.3525], ["Ga", 0.9975, 0.5017, 0.0012], ["Ga", 0.1734, 0.8404, 0.9974], ["Ga", 0.9992, 0.0013, 0.9978], ["Ga", 0.1603, 0.3345, 0.0028], ["Ga", 0.3295, 0.6645, 0.9979], ["Ga", 0.333, 0.1696, 0.0016], ["Ga", 0.4989, 0.4986, 0.0009], ["Ga", 0.6639, 0.8306, 0.9966], ["Ga", 0.5036, 0.0057, 0.0], ["Ga", 0.6678, 0.3323, 0.005], ["Ga", 0.827, 0.6632, 0.9998], ["Ga", 0.8317, 0.1604, 0.9984], ["N", 0.1682, 0.6721, 0.013], ["N", 0.3341, 0.0019, 0.0141], ["N", 0.164, 0.167, 0.0142], ["N", 0.3321, 0.5007, 0.0141], ["N", 0.4976, 0.8332, 0.0117], ["N", 0.4986, 0.3331, 0.0155], ["N", 0.6642, 0.6675, 0.0141], ["N", 0.8309, 0.9941, 0.0133], ["N", 0.6692, 0.1646, 0.0153], ["N", 0.8344, 0.5038, 0.0158], ["N", 0.0012, 0.833, 0.0112], ["N", 0.9918, 0.3318, 0.015], ["Ga", 0.1677, 0.6682, 0.0565], ["Ga", 0.3333, 0.9996, 0.0571], ["Ga", 0.1657, 0.166, 0.0572], ["Ga", 0.3336, 0.5008, 0.0572], ["Ga", 0.5002, 0.833, 0.0559], ["Ga", 0.4993, 0.3335, 0.0581], ["Ga", 0.6668, 0.6676, 0.0569], ["Ga", 0.8328, 0.9989, 0.0562], ["Ga", 0.6675, 0.1654, 0.0577], ["Ga", 0.8345, 0.5015, 0.0581], ["Ga", 0.0007, 0.8336, 0.0558], ["Ga", 0.9977, 0.3325, 0.0575], ["N", 0.0, 0.5, 0.0713], ["N", 0.1667, 0.8333, 0.0713], ["N", 0.0, 0.0, 0.0713], ["N", 0.1667, 0.3333, 0.0713], ["N", 0.3333, 0.6667, 0.0713], ["N", 0.3333, 0.1667, 0.0713], ["N", 0.5, 0.5, 0.0713], ["N", 0.6667, 0.8333, 0.0713], ["N", 0.5, 0.0, 0.0713], ["N", 0.6667, 0.3333, 0.0713], ["N", 0.8333, 0.6667, 0.0713], ["N", 0.8333, 0.1667, 0.0713], ["Ga", 0.0, 0.5, 0.1144], ["Ga", 0.1667, 0.8333, 0.1144], ["Ga", 0.0, 0.0, 0.1144], ["Ga", 0.1667, 0.3333, 0.1144], ["Ga", 0.3333, 0.6667, 0.1144], ["Ga", 0.3333, 0.1667, 0.1144], ["Ga", 0.5, 0.5, 0.1144], ["Ga", 0.6667, 0.8333, 0.1144], ["Ga", 0.5, 0.0, 0.1144], ["Ga", 0.6667, 0.3333, 0.1144], ["Ga", 0.8333, 0.6667, 0.1144], ["Ga", 0.8333, 0.1667, 0.1144], ["N", 0.1667, 0.6667, 0.1285], ["N", 0.3333, 1.0, 0.1285], ["N", 0.1667, 0.1667, 0.1285], ["N", 0.3333, 0.5, 0.1285], ["N", 0.5, 0.8333, 0.1285], ["N", 0.5, 0.3333, 0.1285], ["N", 0.6667, 0.6667, 0.1285], ["N", 0.8333, 1.0, 0.1285], ["N", 0.6667, 0.1667, 0.1285], ["N", 0.8333, 0.5, 0.1285], ["N", 0.0, 0.8333, 0.1285], ["N", 1.0, 0.3333, 0.1285], ["Ga", 0.1667, 0.6667, 0.1716], ["Ga", 0.3333, 1.0, 0.1716], ["Ga", 0.1667, 0.1667, 0.1716], ["Ga", 0.3333, 0.5, 0.1716], ["Ga", 0.5, 0.8333, 0.1716], ["Ga", 0.5, 0.3333, 0.1716], ["Ga", 0.6667, 0.6667, 0.1716], ["Ga", 0.8333, 1.0, 0.1716], ["Ga", 0.6667, 0.1667, 0.1716], ["Ga", 0.8333, 0.5, 0.1716], ["Ga", 0.0, 0.8333, 0.1716], ["Ga", 1.0, 0.3333, 0.1716], ["N", 0.0, 0.5, 0.1856], ["N", 0.1667, 0.8333, 0.1856], ["N", 0.0, 0.0, 0.1856], ["N", 0.1667, 0.3333, 0.1856], ["N", 0.3333, 0.6667, 0.1856], ["N", 0.3333, 0.1667, 0.1856], ["N", 0.5, 0.5, 0.1856], ["N", 0.6667, 0.8333, 0.1856], ["N", 0.5, 0.0, 0.1856], ["N", 0.6667, 0.3333, 0.1856], ["N", 0.8333, 0.6667, 0.1856], ["N", 0.8333, 0.1667, 0.1856], ["Ga", 0.0, 0.5, 0.2287], ["Ga", 0.1667, 0.8333, 0.2287], ["Ga", 0.0, 0.0, 0.2287], ["Ga", 0.1667, 0.3333, 0.2287], ["Ga", 0.3333, 0.6667, 0.2287], ["Ga", 0.3333, 0.1667, 0.2287], ["Ga", 0.5, 0.5, 0.2287], ["Ga", 0.6667, 0.8333, 0.2287], ["Ga", 0.5, 0.0, 0.2287], ["Ga", 0.6667, 0.3333, 0.2287], ["Ga", 0.8333, 0.6667, 0.2287], ["Ga", 0.8333, 0.1667, 0.2287], ["N", 0.1667, 0.6667, 0.2428], ["N", 0.3333, 1.0, 0.2428], ["N", 0.1667, 0.1667, 0.2428], ["N", 0.3333, 0.5, 0.2428], ["N", 0.5, 0.8333, 0.2428], ["N", 0.5, 0.3333, 0.2428], ["N", 0.6667, 0.6667, 0.2428], ["N", 0.8333, 1.0, 0.2428], ["N", 0.6667, 0.1667, 0.2428], ["N", 0.8333, 0.5, 0.2428], ["N", 0.0, 0.8333, 0.2428], ["N", 1.0, 0.3333, 0.2428], ["H", 0.3333, 1.0, 0.2653], ["H", 0.1667, 0.1667, 0.2653], ["H", 0.3333, 0.5, 0.2653], ["H", 0.5, 0.8333, 0.2653], ["H", 0.6667, 0.6667, 0.2653], ["H", 0.6667, 0.1667, 0.2653], ["H", 0.8333, 0.5, 0.2653], ["H", 0.0, 0.8333, 0.2653], ["H", 1.0, 0.3333, 0.2653], ["O", 0.1755, 0.0418, 0.7053], ["Y", 0.4453, 0.2949, 0.8771], ["O", 0.5488, 0.2114, 0.7042], ["Y", 0.6275, 0.3359, 0.7449], ["O", 0.3243, 0.9508, 0.7982], ["Ta", 0.4965, 0.3346, 0.6805], ["O", 0.8596, 0.8788, 0.7799], ["O", 0.3755, 0.6257, 0.7111], ["O", 0.1507, 0.0638, 0.7914], ["O", 0.5738, 0.5207, 0.9054], ["O", 0.6696, 0.0408, 0.7075], ["O", 0.0631, 0.6331, 0.7079], ["Y", 0.7476, 0.975, 0.7442], ["O", 0.0526, 0.229, 0.8255], ["O", 0.351, 0.8995, 0.7119], ["O", 0.2633, 0.437, 0.9147], ["Y", 0.4768, 0.6346, 0.9289], ["Y", 0.4892, 0.8265, 0.6854], ["O", 0.6434, 0.8078, 0.8932], ["O", 0.582, 0.3024, 0.8015], ["O", 0.8026, 0.634, 0.9591], ["O", 0.7371, 0.0842, 0.8956], ["O", 0.0054, 0.0172, 0.9573], ["O", 0.8276, 0.3673, 0.7016], ["O", 0.3254, 0.7555, 0.7685], ["O", 0.1333, 0.7666, 0.8555], ["O", 0.5634, 0.9612, 0.8441], ["O", 0.5639, 0.9882, 0.7644], ["Ta", 0.1325, 0.475, 0.9352], ["O", 0.8912, 0.1332, 0.78], ["O", 0.5166, 0.4915, 0.6589], ["O", 0.9224, 0.5201, 0.8037], ["O", 0.9199, 0.0223, 0.7066], ["O", 0.0145, 0.5218, 0.9607], ["Ta", 0.8836, 0.5572, 0.6883], ["O", 0.684, 0.8335, 0.657], ["O", 0.3235, 0.166, 0.9605], ["O", 0.1174, 0.4613, 0.8586], ["O", 0.8317, 0.6778, 0.6584], ["O", 0.6961, 0.5038, 0.7059], ["Ta", 0.3728, 0.9443, 0.7554], ["Y", 0.9508, 0.239, 0.8705], ["O", 0.1124, 0.458, 0.7871], ["O", 0.8072, 0.3199, 0.7636], ["O", 0.9386, 0.8197, 0.903], ["O", 0.3174, 0.6665, 0.6579], ["Y", 0.6406, 0.6317, 0.8623], ["O", 0.9701, 0.3389, 0.9134], ["Y", 0.9862, 0.685, 0.9302], ["Y", 0.1438, 0.7018, 0.7942], ["Y", 0.5318, 0.5838, 0.7275], ["O", 0.5067, 0.0504, 0.9601], ["O", 0.6496, 0.8087, 0.956], ["Y", 0.49, 0.834, 0.8029], ["O", 0.1245, 0.2927, 0.7151], ["O", 0.6882, 0.7923, 0.711], ["O", 0.2085, 0.8777, 0.9538], ["Ta", 0.9895, 0.0527, 0.8041], ["O", 0.5104, 0.4916, 0.9603], ["O", 0.8058, 0.4833, 0.9153], ["O", 0.1333, 0.6236, 0.9077], ["O", 0.3299, 0.1436, 0.8416], ["Ta", 0.7394, 0.4172, 0.8235], ["O", 0.3905, 0.7313, 0.8847], ["O", 0.6525, 0.5486, 0.7652], ["O", 0.0214, 0.1111, 0.8945], ["O", 0.445, 0.9853, 0.903], ["O", 0.5388, 0.0239, 0.658], ["Ta", 0.3565, 0.168, 0.8], ["O", 0.3449, 0.3275, 0.7954], ["Ta", 0.6919, 0.1846, 0.6818], ["O", 0.162, 0.8486, 0.7496], ["O", 0.3344, 0.2004, 0.6596], ["Ta", 0.1034, 0.1568, 0.69], ["Ta", 0.9253, 0.3245, 0.792], ["O", 0.6056, 0.73, 0.8223], ["Y", 0.1685, 0.1998, 0.9332], ["O", 0.9841, 0.995, 0.6574], ["Ta", 0.7037, 0.7021, 0.7903], ["Y", 0.8292, 0.9498, 0.9265], ["Y", 0.1745, 0.5036, 0.6906], ["Ta", 0.6516, 0.4598, 0.9375], ["O", 0.651, 0.3246, 0.656], ["O", 0.8099, 0.1274, 0.9586], ["O", 0.9411, 0.9487, 0.838], ["Y", 0.2615, 0.4392, 0.8228], ["O", 0.4193, 0.1436, 0.7595], ["O", 0.3079, 0.6295, 0.9572], ["O", 0.5356, 0.2603, 0.9195], ["O", 0.4286, 0.3618, 0.716], ["O", 0.94, 0.7709, 0.7048], ["O", 0.1666, 0.8454, 0.6633], ["Ta", 0.3663, 0.0459, 0.9357], ["Y", 0.746, 0.2399, 0.931], ["O", 0.6833, 0.3444, 0.9652], ["O", 0.9758, 0.521, 0.6565], ["Ta", 0.1542, 0.8569, 0.7051], ["O", 0.7515, 0.6056, 0.822], ["O", 0.1272, 0.3353, 0.963], ["Y", 0.0904, 0.957, 0.8724], ["O", 0.8224, 0.2892, 0.8298], ["O", 0.1449, 0.3084, 0.6597], ["O", 0.5887, 0.7507, 0.7666], ["O", 0.8302, 0.1956, 0.6561], ["Ta", 0.8338, 0.8426, 0.6819], ["O", 0.2933, 0.6715, 0.8266], ["Ta", 0.5583, 0.9251, 0.8828], ["O", 0.6652, 0.4029, 0.8606], ["O", 0.2659, 0.0961, 0.9043], ["O", 0.4292, 0.4634, 0.8536], ["Ta", 0.208, 0.6554, 0.8674]]}, "structure_after_r2scan": {"lattice_angstrom": [[9.567, 5.524, 0.0], [-9.567, 5.524, 0.0], [0.0, 0.0, 45.418]], "sites_fractional": [["Ga", 0.9957, 0.502, 0.6166], ["Ga", 0.1662, 0.8336, 0.6219], ["Ga", 0.9985, 0.9993, 0.6161], ["Ga", 0.164, 0.3301, 0.6189], ["Ga", 0.3289, 0.6655, 0.618], ["Ga", 0.3317, 0.1689, 0.6188], ["Ga", 0.5005, 0.501, 0.6185], ["Ga", 0.6681, 0.8349, 0.6163], ["Ga", 0.504, 0.0046, 0.6181], ["Ga", 0.6642, 0.3329, 0.6153], ["Ga", 0.8308, 0.6661, 0.6171], ["Ga", 0.8347, 0.1712, 0.6165], ["N", 0.1644, 0.67, 0.6041], ["N", 0.3325, 0.0008, 0.606], ["N", 0.1655, 0.1657, 0.6038], ["N", 0.3317, 0.4982, 0.6048], ["N", 0.4991, 0.8338, 0.6043], ["N", 0.4965, 0.3331, 0.6032], ["N", 0.6652, 0.6667, 0.6032], ["N", 0.8338, 0.0032, 0.603], ["N", 0.6671, 0.1682, 0.6022], ["N", 0.8294, 0.5009, 0.6026], ["N", 0.0012, 0.8327, 0.6044], ["N", 0.0027, 0.338, 0.6036], ["Ga", 0.1666, 0.668, 0.5612], ["Ga", 0.3327, 0.9998, 0.5619], ["Ga", 0.1671, 0.1671, 0.5607], ["Ga", 0.3331, 0.4996, 0.5614], ["Ga", 0.4997, 0.8335, 0.561], ["Ga", 0.4991, 0.3333, 0.5606], ["Ga", 0.6663, 0.6661, 0.5605], ["Ga", 0.8334, 0.0006, 0.5602], ["Ga", 0.6665, 0.1665, 0.56], ["Ga", 0.8328, 0.5003, 0.5601], ["Ga", 0.001, 0.8329, 0.5611], ["Ga", 0.001, 0.3343, 0.5607], ["N", 0.0, 0.5, 0.5465], ["N", 0.1667, 0.8333, 0.5465], ["N", 0.0, 0.0, 0.5465], ["N", 0.1667, 0.3333, 0.5465], ["N", 0.3333, 0.6667, 0.5465], ["N", 0.3333, 0.1667, 0.5465], ["N", 0.5, 0.5, 0.5465], ["N", 0.6667, 0.8333, 0.5465], ["N", 0.5, 0.0, 0.5465], ["N", 0.6667, 0.3333, 0.5465], ["N", 0.8333, 0.6667, 0.5465], ["N", 0.8333, 0.1667, 0.5465], ["Ga", 0.0, 0.5, 0.5034], ["Ga", 0.1667, 0.8333, 0.5034], ["Ga", 0.0, 0.0, 0.5034], ["Ga", 0.1667, 0.3333, 0.5034], ["Ga", 0.3333, 0.6667, 0.5034], ["Ga", 0.3333, 0.1667, 0.5034], ["Ga", 0.5, 0.5, 0.5034], ["Ga", 0.6667, 0.8333, 0.5034], ["Ga", 0.5, 0.0, 0.5034], ["Ga", 0.6667, 0.3333, 0.5034], ["Ga", 0.8333, 0.6667, 0.5034], ["Ga", 0.8333, 0.1667, 0.5034], ["N", 0.1667, 0.6667, 0.4893], ["N", 0.3333, 1.0, 0.4893], ["N", 0.1667, 0.1667, 0.4893], ["N", 0.3333, 0.5, 0.4893], ["N", 0.5, 0.8333, 0.4893], ["N", 0.5, 0.3333, 0.4893], ["N", 0.6667, 0.6667, 0.4893], ["N", 0.8333, 1.0, 0.4893], ["N", 0.6667, 0.1667, 0.4893], ["N", 0.8333, 0.5, 0.4893], ["N", 0.0, 0.8333, 0.4893], ["N", 1.0, 0.3333, 0.4893], ["Ga", 0.1667, 0.6667, 0.4462], ["Ga", 0.3333, 1.0, 0.4462], ["Ga", 0.1667, 0.1667, 0.4462], ["Ga", 0.3333, 0.5, 0.4462], ["Ga", 0.5, 0.8333, 0.4462], ["Ga", 0.5, 0.3333, 0.4462], ["Ga", 0.6667, 0.6667, 0.4462], ["Ga", 0.8333, 1.0, 0.4462], ["Ga", 0.6667, 0.1667, 0.4462], ["Ga", 0.8333, 0.5, 0.4462], ["Ga", 0.0, 0.8333, 0.4462], ["Ga", 1.0, 0.3333, 0.4462], ["N", 0.0, 0.5, 0.4321], ["N", 0.1667, 0.8333, 0.4321], ["N", 0.0, 0.0, 0.4321], ["N", 0.1667, 0.3333, 0.4321], ["N", 0.3333, 0.6667, 0.4321], ["N", 0.3333, 0.1667, 0.4321], ["N", 0.5, 0.5, 0.4321], ["N", 0.6667, 0.8333, 0.4321], ["N", 0.5, 0.0, 0.4321], ["N", 0.6667, 0.3333, 0.4321], ["N", 0.8333, 0.6667, 0.4321], ["N", 0.8333, 0.1667, 0.4321], ["Ga", 0.0, 0.5, 0.389], ["Ga", 0.1667, 0.8333, 0.389], ["Ga", 0.0, 0.0, 0.389], ["Ga", 0.1667, 0.3333, 0.389], ["Ga", 0.3333, 0.6667, 0.389], ["Ga", 0.3333, 0.1667, 0.389], ["Ga", 0.5, 0.5, 0.389], ["Ga", 0.6667, 0.8333, 0.389], ["Ga", 0.5, 0.0, 0.389], ["Ga", 0.6667, 0.3333, 0.389], ["Ga", 0.8333, 0.6667, 0.389], ["Ga", 0.8333, 0.1667, 0.389], ["N", 0.1667, 0.6667, 0.3749], ["N", 0.3333, 1.0, 0.3749], ["N", 0.1667, 0.1667, 0.3749], ["N", 0.3333, 0.5, 0.3749], ["N", 0.5, 0.8333, 0.3749], ["N", 0.5, 0.3333, 0.3749], ["N", 0.6667, 0.6667, 0.3749], ["N", 0.8333, 1.0, 0.3749], ["N", 0.6667, 0.1667, 0.3749], ["N", 0.8333, 0.5, 0.3749], ["N", 0.0, 0.8333, 0.3749], ["N", 1.0, 0.3333, 0.3749], ["H", 0.3333, 1.0, 0.3525], ["H", 0.1667, 0.1667, 0.3525], ["H", 0.3333, 0.5, 0.3525], ["H", 0.5, 0.8333, 0.3525], ["H", 0.6667, 0.6667, 0.3525], ["H", 0.6667, 0.1667, 0.3525], ["H", 0.8333, 0.5, 0.3525], ["H", 0.0, 0.8333, 0.3525], ["H", 1.0, 0.3333, 0.3525], ["Ga", 0.9991, 0.5013, 0.0012], ["Ga", 0.175, 0.8402, 0.9973], ["Ga", 0.0001, 0.001, 0.9978], ["Ga", 0.1619, 0.3341, 0.0029], ["Ga", 0.3311, 0.6639, 0.9979], ["Ga", 0.3344, 0.1692, 0.0016], ["Ga", 0.501, 0.4986, 0.001], ["Ga", 0.6656, 0.8307, 0.9966], ["Ga", 0.5047, 0.0053, 0.0002], ["Ga", 0.6695, 0.3321, 0.005], ["Ga", 0.8288, 0.663, 0.9998], ["Ga", 0.833, 0.1605, 0.9986], ["N", 0.1698, 0.6719, 0.013], ["N", 0.3353, 0.0018, 0.0141], ["N", 0.1654, 0.1667, 0.0142], ["N", 0.3339, 0.5005, 0.0141], ["N", 0.4989, 0.8328, 0.0117], ["N", 0.5002, 0.3328, 0.0155], ["N", 0.6661, 0.6675, 0.0141], ["N", 0.8322, 0.9942, 0.0134], ["N", 0.6703, 0.1644, 0.0154], ["N", 0.8361, 0.5037, 0.0158], ["N", 0.0028, 0.8329, 0.0112], ["N", 0.9937, 0.332, 0.015], ["Ga", 0.1679, 0.6683, 0.0564], ["Ga", 0.3334, 0.9996, 0.0571], ["Ga", 0.1658, 0.166, 0.0572], ["Ga", 0.3338, 0.5008, 0.0571], ["Ga", 0.5003, 0.833, 0.0559], ["Ga", 0.4994, 0.3335, 0.058], ["Ga", 0.667, 0.6677, 0.0568], ["Ga", 0.8329, 0.9988, 0.0562], ["Ga", 0.6676, 0.1654, 0.0577], ["Ga", 0.8347, 0.5016, 0.058], ["Ga", 0.0008, 0.8335, 0.0558], ["Ga", 0.9978, 0.3326, 0.0575], ["N", 0.0, 0.5, 0.0713], ["N", 0.1667, 0.8333, 0.0713], ["N", 0.0, 0.0, 0.0713], ["N", 0.1667, 0.3333, 0.0713], ["N", 0.3333, 0.6667, 0.0713], ["N", 0.3333, 0.1667, 0.0713], ["N", 0.5, 0.5, 0.0713], ["N", 0.6667, 0.8333, 0.0713], ["N", 0.5, 0.0, 0.0713], ["N", 0.6667, 0.3333, 0.0713], ["N", 0.8333, 0.6667, 0.0713], ["N", 0.8333, 0.1667, 0.0713], ["Ga", 0.0, 0.5, 0.1144], ["Ga", 0.1667, 0.8333, 0.1144], ["Ga", 0.0, 0.0, 0.1144], ["Ga", 0.1667, 0.3333, 0.1144], ["Ga", 0.3333, 0.6667, 0.1144], ["Ga", 0.3333, 0.1667, 0.1144], ["Ga", 0.5, 0.5, 0.1144], ["Ga", 0.6667, 0.8333, 0.1144], ["Ga", 0.5, 0.0, 0.1144], ["Ga", 0.6667, 0.3333, 0.1144], ["Ga", 0.8333, 0.6667, 0.1144], ["Ga", 0.8333, 0.1667, 0.1144], ["N", 0.1667, 0.6667, 0.1285], ["N", 0.3333, 1.0, 0.1285], ["N", 0.1667, 0.1667, 0.1285], ["N", 0.3333, 0.5, 0.1285], ["N", 0.5, 0.8333, 0.1285], ["N", 0.5, 0.3333, 0.1285], ["N", 0.6667, 0.6667, 0.1285], ["N", 0.8333, 1.0, 0.1285], ["N", 0.6667, 0.1667, 0.1285], ["N", 0.8333, 0.5, 0.1285], ["N", 0.0, 0.8333, 0.1285], ["N", 1.0, 0.3333, 0.1285], ["Ga", 0.1667, 0.6667, 0.1716], ["Ga", 0.3333, 1.0, 0.1716], ["Ga", 0.1667, 0.1667, 0.1716], ["Ga", 0.3333, 0.5, 0.1716], ["Ga", 0.5, 0.8333, 0.1716], ["Ga", 0.5, 0.3333, 0.1716], ["Ga", 0.6667, 0.6667, 0.1716], ["Ga", 0.8333, 1.0, 0.1716], ["Ga", 0.6667, 0.1667, 0.1716], ["Ga", 0.8333, 0.5, 0.1716], ["Ga", 0.0, 0.8333, 0.1716], ["Ga", 1.0, 0.3333, 0.1716], ["N", 0.0, 0.5, 0.1856], ["N", 0.1667, 0.8333, 0.1856], ["N", 0.0, 0.0, 0.1856], ["N", 0.1667, 0.3333, 0.1856], ["N", 0.3333, 0.6667, 0.1856], ["N", 0.3333, 0.1667, 0.1856], ["N", 0.5, 0.5, 0.1856], ["N", 0.6667, 0.8333, 0.1856], ["N", 0.5, 0.0, 0.1856], ["N", 0.6667, 0.3333, 0.1856], ["N", 0.8333, 0.6667, 0.1856], ["N", 0.8333, 0.1667, 0.1856], ["Ga", 0.0, 0.5, 0.2287], ["Ga", 0.1667, 0.8333, 0.2287], ["Ga", 0.0, 0.0, 0.2287], ["Ga", 0.1667, 0.3333, 0.2287], ["Ga", 0.3333, 0.6667, 0.2287], ["Ga", 0.3333, 0.1667, 0.2287], ["Ga", 0.5, 0.5, 0.2287], ["Ga", 0.6667, 0.8333, 0.2287], ["Ga", 0.5, 0.0, 0.2287], ["Ga", 0.6667, 0.3333, 0.2287], ["Ga", 0.8333, 0.6667, 0.2287], ["Ga", 0.8333, 0.1667, 0.2287], ["N", 0.1667, 0.6667, 0.2428], ["N", 0.3333, 1.0, 0.2428], ["N", 0.1667, 0.1667, 0.2428], ["N", 0.3333, 0.5, 0.2428], ["N", 0.5, 0.8333, 0.2428], ["N", 0.5, 0.3333, 0.2428], ["N", 0.6667, 0.6667, 0.2428], ["N", 0.8333, 1.0, 0.2428], ["N", 0.6667, 0.1667, 0.2428], ["N", 0.8333, 0.5, 0.2428], ["N", 0.0, 0.8333, 0.2428], ["N", 1.0, 0.3333, 0.2428], ["H", 0.3333, 1.0, 0.2653], ["H", 0.1667, 0.1667, 0.2653], ["H", 0.3333, 0.5, 0.2653], ["H", 0.5, 0.8333, 0.2653], ["H", 0.6667, 0.6667, 0.2653], ["H", 0.6667, 0.1667, 0.2653], ["H", 0.8333, 0.5, 0.2653], ["H", 0.0, 0.8333, 0.2653], ["H", 1.0, 0.3333, 0.2653], ["O", 0.1766, 0.0371, 0.7055], ["Y", 0.4491, 0.2911, 0.8772], ["O", 0.5489, 0.2079, 0.7041], ["Y", 0.6323, 0.3337, 0.7445], ["O", 0.3259, 0.9478, 0.7983], ["Ta", 0.4973, 0.3324, 0.6806], ["O", 0.8631, 0.8752, 0.7802], ["O", 0.3794, 0.6231, 0.7111], ["O", 0.1545, 0.0617, 0.7916], ["O", 0.5791, 0.5197, 0.9055], ["O", 0.6733, 0.0392, 0.7076], ["O", 0.0652, 0.6298, 0.7075], ["Y", 0.7502, 0.9712, 0.7442], ["O", 0.0553, 0.2265, 0.8255], ["O", 0.3534, 0.8956, 0.7121], ["O", 0.2679, 0.4347, 0.9151], ["Y", 0.4815, 0.6335, 0.9288], ["Y", 0.4922, 0.8233, 0.6855], ["O", 0.6461, 0.8046, 0.8933], ["O", 0.5845, 0.2988, 0.8021], ["O", 0.807, 0.6322, 0.9592], ["O", 0.7413, 0.0811, 0.8961], ["O", 0.0071, 0.0154, 0.9573], ["O", 0.8267, 0.3639, 0.7021], ["O", 0.3285, 0.7524, 0.7692], ["O", 0.1353, 0.7623, 0.8557], ["O", 0.5693, 0.9589, 0.8443], ["O", 0.5664, 0.9829, 0.7644], ["Ta", 0.137, 0.4733, 0.9353], ["O", 0.8928, 0.129, 0.7805], ["O", 0.515, 0.4883, 0.6589], ["O", 0.9273, 0.5178, 0.8047], ["O", 0.9234, 0.0206, 0.7065], ["O", 0.0171, 0.5189, 0.9607], ["Ta", 0.8847, 0.5546, 0.6881], ["O", 0.6874, 0.8332, 0.6569], ["O", 0.3256, 0.1643, 0.9606], ["O", 0.1214, 0.4584, 0.859], ["O", 0.8317, 0.6761, 0.6583], ["O", 0.6964, 0.5011, 0.7052], ["Ta", 0.3757, 0.9406, 0.7554], ["Y", 0.9546, 0.2358, 0.8706], ["O", 0.1156, 0.4546, 0.7879], ["O", 0.8103, 0.3173, 0.7647], ["O", 0.9428, 0.8185, 0.9032], ["O", 0.3194, 0.6646, 0.658], ["Y", 0.6429, 0.6271, 0.8621], ["O", 0.9748, 0.3355, 0.9136], ["Y", 0.99, 0.6826, 0.93], ["Y", 0.1474, 0.7011, 0.7948], ["Y", 0.5353, 0.5815, 0.7276], ["O", 0.5082, 0.0465, 0.9602], ["O", 0.6532, 0.808, 0.956], ["Y", 0.4941, 0.8312, 0.8031], ["O", 0.1307, 0.2913, 0.715], ["O", 0.6915, 0.79, 0.711], ["O", 0.2109, 0.8764, 0.9538], ["Ta", 0.9925, 0.0495, 0.8042], ["O", 0.5149, 0.4906, 0.9605], ["O", 0.8101, 0.4804, 0.9156], ["O", 0.1368, 0.62, 0.9079], ["O", 0.3349, 0.1403, 0.8417], ["Ta", 0.7433, 0.4148, 0.8238], ["O", 0.3933, 0.7302, 0.8854], ["O", 0.6575, 0.5455, 0.7651], ["O", 0.0247, 0.1079, 0.8945], ["O", 0.4497, 0.9856, 0.9029], ["O", 0.5399, 0.021, 0.6581], ["Ta", 0.3606, 0.1653, 0.8001], ["O", 0.3484, 0.3247, 0.7958], ["Ta", 0.6922, 0.1811, 0.6819], ["O", 0.1647, 0.8442, 0.7496], ["O", 0.3325, 0.1984, 0.66], ["Ta", 0.1071, 0.1544, 0.6899], ["Ta", 0.929, 0.321, 0.793], ["O", 0.6045, 0.7219, 0.822], ["Y", 0.171, 0.1975, 0.9331], ["O", 0.9869, 0.9925, 0.6573], ["Ta", 0.7064, 0.6984, 0.7903], ["Y", 0.832, 0.9476, 0.9262], ["Y", 0.1789, 0.5002, 0.6906], ["Ta", 0.6551, 0.4577, 0.9376], ["O", 0.6498, 0.3208, 0.656], ["O", 0.8131, 0.1282, 0.9589], ["O", 0.9436, 0.9464, 0.8382], ["Y", 0.2662, 0.4376, 0.823], ["O", 0.4241, 0.1402, 0.76], ["O", 0.3115, 0.6279, 0.9573], ["O", 0.538, 0.2586, 0.9198], ["O", 0.4332, 0.3592, 0.7167], ["O", 0.9424, 0.7676, 0.7048], ["O", 0.167, 0.8418, 0.6631], ["Ta", 0.3696, 0.0448, 0.9358], ["Y", 0.7514, 0.2392, 0.9308], ["O", 0.686, 0.3415, 0.9654], ["O", 0.9729, 0.5172, 0.6563], ["Ta", 0.1558, 0.8526, 0.705], ["O", 0.7553, 0.6032, 0.8218], ["O", 0.1298, 0.3327, 0.9631], ["Y", 0.0929, 0.9548, 0.8725], ["O", 0.826, 0.286, 0.8306], ["O", 0.1448, 0.3056, 0.6595], ["O", 0.5919, 0.7473, 0.7665], ["O", 0.8309, 0.1936, 0.6561], ["Ta", 0.8364, 0.8407, 0.6817], ["O", 0.2982, 0.6694, 0.8271], ["Ta", 0.5621, 0.923, 0.883], ["O", 0.6702, 0.4031, 0.8608], ["O", 0.2687, 0.0938, 0.9042], ["O", 0.431, 0.4587, 0.8542], ["Ta", 0.2115, 0.6526, 0.8674]]}, "definitions": "The barrier for holes is the channel's valence edge less the insulator's, and that for electrons is the insulator's conduction edge less the channel's. By our own rule, the glass's valence edge passes over one filled level for every 20 anions, which in oxides usually puts it 0.2 to 0.7 eV under the highest, and with nitrogen can put it further. Its conduction edge passes over up to as many empty levels that are spread over fewer than ten atoms.", "run_times": ["r²SCAN and HSE06 on the channel's crystal (4 atoms): 11 s on 16 vCPUs (Intel Xeon).", "melt, quench and vibrations of the glass with PET-MAD, 6 runs (96 atoms): 1,339 to 1,531 s each on 4 vCPUs (AMD EPYC).", "r²SCAN relaxation of the glass in the DFT code, 6 runs (96 atoms): 94 to 526 s each on 16 vCPUs (AMD EPYC, Intel Xeon).", "levels of the glass in the DFT code, once with HSE06 and twice with dielectric-dependent PBE0, 6 runs (96 atoms): 187 to 313 s each on 16 vCPUs (AMD EPYC, Intel Xeon).", "melt and quench of the insulator on the channel with PET-MAD, 10 runs (279 atoms): 1,312 to 1,697 s each on 16 vCPUs (AMD EPYC).", "r²SCAN relaxation of the stack in the DFT code, 10 runs (369 atoms): 405 to 625 s each on 16 vCPUs (AMD EPYC)."]}